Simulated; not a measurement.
{"formula": "Ti2TaMo3", "space_group": "Cmmm", "property": "Bader charges", "method": {"name": "r²SCAN, with Bader's analysis of the density", "program": "our DFT code", "known_error": "In our tests on over 100 crystals, our DFT code's and VASP's mean charges of an element differed by 0.01 e in the median, and by about 0.3 e at most, in perchlorates, where our DFT code's match a calculation with all the electrons."}, "notes": ["Sites are numbered by element in the order of the structure's list, and are given only where an element's atoms differ by 0.05 e or more.", "A Bader charge is not an oxidation state: in a salt it's usually smaller, and in an alloy it also counts how the atoms share the space.", "Our own script averages the atoms' charges, and gives any maximum of the density on a bond between two like atoms of a non-metal or metalloid to those atoms.", "Electrons between the atoms, as in an electride, count as an atom's unless the density has a maximum there.", "The values leave out spin–orbit coupling."], "values": {"mean_charges_e": {"Ti": 1.12, "Ta": 0.4, "Mo": -0.88}, "charges_of_unlike_sites_e": {"Mo1": -0.77, "Mo2": -0.93}, "mean_basin_volumes_Å3": {"Ti": 10.4, "Ta": 16.0, "Mo": 19.8}}, "structure": {"cell": {"a": 4.509, "b": 13.409, "c": 3.185}, "sites": [["Ti", "4i", 0, 0.3316, 0], ["Ta", "2a", 0, 0, 0], ["Mo", "2c", 0.5, 0, 0.5], ["Mo", "4j", 0, 0.168, 0.5]], "relaxed_in": "r²SCAN", "starting_structure": "a calculated one from the Alexandria database"}, "ground_state": {"method": "r²SCAN", "program": "our DFT code", "energy_above_hull_meV_per_atom": 85, "magnetic_order": "none"}, "run_times": {"this_property": ["Our DFT code, r²SCAN single point with Bader charges (6 atoms, 936 k-points): 37 s on 4 vCPUs (AMD EPYC)."]}}